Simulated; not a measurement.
{"formula": "KGd2CuMo4O16", "space_group": "C2/c", "property": "magnetic ground state among collinear orders", "method": {"name": "r²SCAN", "program": "dft", "known_error": "On compounds whose moments are Gd's in our tests, it told rightly whether a magnet has a net moment or is an antiferromagnet in 74 of 88, and gave a net moment to 14 of the 68 antiferromagnets. Its competing phases and elements may have used any of our builds. Put on one zero, their energies agreed within 0.13 meV per atom in nine of ten, but about one magnetic run in fifty ended in another state."}, "notes": ["The moments are spins alone, and a site's is that within a sphere whose radius is about 0.4 of its atom's shortest bond.", "The gap in r²SCAN is typically 20 to 30% too narrow, by our tests."], "caution": "Some of these results are doubtful; see the notes after them.", "values": {"magnetic_order": "antiferromagnetic", "kind_of_order_is_decided_in_this_method": false, "net_moment_μB_per_formula_unit": 0.0, "site_moments_μB": {"Gd": [6.87, -6.87]}, "list_of_orders": [{"order": "the ground state's order (spins opposed in all of the Gd–Gd pairs at 3.87 Å, all at 3.93 Å and none at 8.45 Å)", "energy_meV_per_magnetic_atom": -0.3}, {"order": "spins opposed in all of the Gd–Gd pairs at 3.87 Å, all at 3.93 Å and all at 8.45 Å", "energy_meV_per_magnetic_atom": -0.3}, {"order": "spins opposed in all of the Gd–Gd pairs at 3.87 Å, half at 3.93 Å and none at 8.45 Å", "energy_meV_per_magnetic_atom": -0.3}, {"order": "spins opposed in half of the Gd–Gd pairs at 3.87 Å, all at 3.93 Å and none at 8.45 Å", "energy_meV_per_magnetic_atom": -0.2}, {"order": "parallel spins", "energy_meV_per_magnetic_atom": 0}]}, "structure": {"cell": {"a": 5.269, "b": 12.674, "c": 19.434, "beta": 93.38}, "sites": [["K", "4e", 0, 0.0319, 0.25], ["Gd", "8f", 0.0006, 0.1467, 0.4674], ["Cu", "4e", 0, 0.3118, 0.25], ["Mo", "8f", 0.0105, 0.2558, 0.6484], ["Mo", "8f", 0.018, 0.4388, 0.0929], ["O", "8f", 0.1053, 0.41, 0.3277], ["O", "8f", 0.1261, 0.1372, 0.8283], ["O", "8f", 0.1584, 0.3327, 0.043], ["O", "8f", 0.1767, 0.2385, 0.5685], ["O", "8f", 0.2261, 0.4528, 0.6025], ["O", "8f", 0.2323, 0.2932, 0.715], ["O", "8f", 0.2432, 0.0197, 0.5385], ["O", "8f", 0.2441, 0.3473, 0.8671]], "relaxed_in": "r²SCAN", "starting_structure": "a measured one from the Crystallography Open Database"}, "ground_state": {"method": "r²SCAN", "program": "dft", "energy_above_hull_meV_per_atom": 0}, "notes_on_the_results": {"notes": ["By their coarse meshes of k-points, the list's energies can be several meV off.", "The lowest orders that were compared lie within 1 meV per magnetic atom of each other, so in this method the crystal would order only below about 10 K, if at all, unless other pairs of spins couple more strongly.", "The magnetic order is undecided, since the lowest states are too close to rank with confidence. One of them has a net moment of 7.0 μB per formula unit, and the values are for another. Spins are opposed in all of the Gd–Gd pairs at 3.87 Å and in all at 3.93 Å. The spins form alternating (010) layers, 2.6 to 3.7 Å apart.", "This is the lowest state found from 14 collinear starts. The list's distances and energies, per Gd, are from rougher runs with fewer k-points, on the structure relaxed from parallel spins. With the full k-points, and relaxed only where that promised a gain, this state lies 0.3 meV per Gd below parallel spins. Relaxing this order promised next to no gain, so its structure is the one to which the parallel start relaxed. The list leaves out further states, from −0.2 up."]}}